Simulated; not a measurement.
{"formula": "MgHf3Fe8", "space_group": "R3m", "property": "Bader charges", "method": {"name": "r²SCAN, with Bader's analysis of the density", "program": "our DFT code", "known_error": "In our tests on over 100 crystals, our DFT code's and VASP's mean charges of an element differed by 0.01 e in the median, and by about 0.3 e at most, in perchlorates, where our DFT code's match a calculation with all the electrons."}, "notes": ["Sites are numbered by element in the order of the structure's list, and are given only where an element's atoms differ by 0.05 e or more.", "A Bader charge is not an oxidation state: in a salt it's usually smaller, and in an alloy it also counts how the atoms share the space.", "Our own script averages the atoms' charges, and gives any maximum of the density on a bond between two like atoms of a non-metal or metalloid to those atoms.", "Electrons between the atoms, as in an electride, count as an atom's unless the density has a maximum there.", "The values leave out spin–orbit coupling.", "The remaining notes are on the crystal's structure and ground state.", "r²SCAN puts the magnetic metals Cr, Fe and Co too low in energy beside many of their compounds, so one that has been made can seem unstable, most of all where that element is among its competing phases.", "r²SCAN can give a metal moments that are too large, or that the real one lacks, and can choose the wrong order."], "values": {"mean_charges_e": {"Mg": 1.56, "Hf": 1.29, "Fe": -0.68}, "charges_of_unlike_sites_e": {"Hf1": 1.31, "Hf2": 1.32, "Hf3": 1.23, "Fe1": -0.73, "Fe2": -0.62, "Fe3": -0.7, "Fe4": -0.66}, "mean_basin_volumes_Å3": {"Mg": 5.5, "Hf": 14.7, "Fe": 15.2}}, "structure": {"cell": {"a": 4.947, "c": 24.242}, "sites": [["Mg", "3a", 0, 0, 0], ["Hf", "3a", 0, 0, 0.1234], ["Hf", "3a", 0, 0, 0.5008], ["Hf", "3a", 0, 0, 0.6273], ["Fe", "3a", 0, 0, 0.3134], ["Fe", "3a", 0, 0, 0.8135], ["Fe", "9b", 0.1658, 0.8342, 0.3969], ["Fe", "9b", 0.167, 0.833, 0.8964]], "relaxed_in": "r²SCAN", "starting_structure": "a calculated one from the Alexandria database"}, "ground_state": {"method": "r²SCAN", "program": "our DFT code", "energy_above_hull_meV_per_atom": 43, "magnetic_order": "ferrimagnetic"}, "run_times": {"this_property": ["Our DFT code, r²SCAN single point with Bader charges (12 atoms, 512 k-points, spin-polarised): 74 s on 16 vCPUs (AMD EPYC)."]}}